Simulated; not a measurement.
{"formula": "CaB2C2", "space_group": "I4/mcm", "property": "Raman spectrum", "method": {"name": "harmonic modes at Γ, from force constants, Born charges and Raman tensors by perturbation theory in r²SCAN, with Placzek's formula for a powder's areas at 532 nm and 300 K, off resonance", "program": "The DFT code, with our own scripts for the modes, their symmetries and their areas", "known_error": "In our tests on 40 insulators, half of 110 measured Raman lines were met within 1.4%, and nine in ten within 7%; the line of largest area was the one that is measured strongest in 8 of 10 crystals (whose spectra we took from memory), and no efficiency was set against a measured one."}, "notes": ["Strongest means of largest area. Widths aren't calculated, and a narrow line may stand taller.", "Only a few kinds of bond are examined in naming a mode's motion, so it may also stretch others."], "caution": "Some of these results are doubtful; see the notes after them.", "values": {"lines_allowed_by_symmetry": 9, "strongest_line_cm-1": 898, "strongest_line_percent_of_area": 78, "strongest_line_efficiency_1e-9_per_cm_per_sr": 20000, "total_efficiency_1e-9_per_cm_per_sr": 26000, "lines": [{"frequency_cm-1": 210, "symmetry": "Eg", "area_percent_of_strongest": "<1", "kinetic_energy_and_motion": "Ca 96%"}, {"frequency_cm-1": 334, "symmetry": "Eg", "area_percent_of_strongest": 17, "kinetic_energy_and_motion": "C 88%"}, {"frequency_cm-1": 344, "symmetry": "B1g", "area_percent_of_strongest": "<1", "kinetic_energy_and_motion": "C 64%, B 36%"}, {"frequency_cm-1": 612, "symmetry": "Eg", "area_percent_of_strongest": 3, "kinetic_energy_and_motion": "B 87%"}, {"frequency_cm-1": 660, "symmetry": "A1g", "area_percent_of_strongest": "<1", "kinetic_energy_and_motion": "B 59%, C 41%"}, {"frequency_cm-1": 898, "symmetry": "B1g", "area_percent_of_strongest": 100, "kinetic_energy_and_motion": "B 64%, C 36%; stretches B–C"}, {"frequency_cm-1": 968, "symmetry": "B2g", "area_percent_of_strongest": "<1", "kinetic_energy_and_motion": "B 74%, C 26%; stretches B–C"}, {"frequency_cm-1": 1191, "symmetry": "B2g", "area_percent_of_strongest": 2, "kinetic_energy_and_motion": "C 74%, B 26%; stretches B–C"}, {"frequency_cm-1": 1296, "symmetry": "A1g", "area_percent_of_strongest": 4, "kinetic_energy_and_motion": "C 59%, B 41%; stretches B–C"}], "optical_modes_by_where_symmetry_allows_them": {"Raman": "2A1g + 2B1g + 2B2g + 3Eg", "infrared": "2A2u + 4Eu", "neither Raman nor infrared": "3A2g + 2B1u"}, "mean_electronic_permittivity": 12.24}, "structure": {"cell": {"a": 5.346, "c": 7.391}, "sites": [["Ca", "4a", 0, 0, 0.25], ["B", "8h", 0.1385, 0.6385, 0], ["C", "8h", 0.3404, 0.8404, 0]], "relaxed_in": "r²SCAN", "starting_structure": "a calculated one from the Materials Project"}, "ground_state": {"method": "r²SCAN", "program": "dft", "energy_above_hull_meV_per_atom": 0, "magnetic_order": "none"}, "notes_on_the_results": {"notes": ["In the vibration at 898 cm⁻¹, with the largest move of an atom taken as 0.1 Å, the first-order changes of length include −0.12 to +0.12 Å for B–C (1.53 to 1.60 Å long, and changing most at 1.60) and −0.05 to +0.05 Å for Ca–C (2.73 Å long).", "With a least direct gap of only 1.03 eV in r²SCAN, the Raman strengths are rough, and in our test a gap of 1.2 eV gave ZnO the wrong strongest line. They grow fast as a gap narrows, so any error in the gap shows in them, and a laser of 2.33 eV that is near the real gap, or above it, gives other strengths, by resonance.", "A separate calculation of its harmonic spectrum, by frozen waves, found no imaginary mode at its own wavevectors.", "The remaining notes are on the crystal's structure and ground state.", "At its size, the gap in r²SCAN is typically 20 to 40% too narrow, by our tests, and can be under half the real one."]}, "run_times": {"this_property": ["r²SCAN DFPT Γ-point phonons, permittivity and Born charges with their ground state (10 atoms, 192 k-points, 9×9×9 k-mesh for the density and further k-points of its own for the field's response): 22 s on 16 vCPUs (AMD EPYC).", "r²SCAN DFPT Raman tensors and χ⁽²⁾ with their ground state (10 atoms, 5×5×5 k-mesh, 10×10×10 k-mesh for the density and further k-points of its own for the field's response): 3.7 min on 16 vCPUs (AMD EPYC).", "Together these used 65 vCPU-minutes."]}}